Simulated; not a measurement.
{"formula": "ScPa3N6", "space_group": "Cmc2_1", "property": "electric field gradients and quadrupole couplings", "method": {"name": "r²SCAN", "program": "dft", "known_error": "In our tests on 74 crystals, 83 quadrupole couplings of various elements lay typically 10% from the measured ones, and within 25% four times in five, though small ones can be far off."}, "notes": ["The gradients are for atoms at rest. Vzz is the tensor's principal value of largest size. A coupling is the size of eQVzz/h, for the isotope's tabulated quadrupole moment Q (Stone, IAEA, INDC(NDS)-0833, 2021). A site's number counts its element's sites in the structure's order. The gradients are calculated with harder PAW data than usual, which can change the gradients at elements other than Pa by about a tenth.", "Spin–orbit coupling is left out, which can move the gradients at and beside Pa. In our tests it moved some heavy elements' by next to nothing, and Bi's in Bi₂Se₃ by over half.", "The remaining notes are on the crystal's structure and ground state.", "Few compounds of Pa have been made, so a missing competing phase is likelier than usual.", "The gap in r²SCAN is typically 20 to 30% too narrow, by our tests."], "caution": "Some of these results are doubtful; see the notes after them.", "structure": {"cell": {"a": 9.066, "b": 11.156, "c": 5.629}, "sites": [["Sc", "4a", 0, 0.1623, 0], ["Pa", "4a", 0, 0.3928, 0.4292], ["Pa", "8b", 0.1988, 0.1149, 0.4802], ["N", "4a", 0, 0.0244, 0.2861], ["N", "4a", 0, 0.2221, 0.6393], ["N", "8b", 0.1562, 0.2598, 0.1974], ["N", "8b", 0.1587, 0.4866, 0.7036]], "relaxed_in": "r²SCAN", "starting_structure": "a calculated one from the Alexandria database"}, "values": {"sites": {"Sc": {"Vzz_1e21_V_per_m2": 6.96, "asymmetry": 0.93, "isotope": "45Sc", "quadrupole_coupling_size_MHz": 37.0, "highest_NQR_line_MHz": 7.19}, "Pa1": {"Vzz_1e21_V_per_m2": 21.7, "asymmetry": 0.92, "Vzz_axis": "along a"}, "Pa2": {"Vzz_1e21_V_per_m2": 52.9, "asymmetry": 0.79, "Vzz_axis": "at 71° to its shortest bond (to N)"}, "N1": {"Vzz_1e21_V_per_m2": -0.67, "asymmetry": 0.62, "isotope": "14N", "quadrupole_coupling_size_MHz": 0.331, "highest_NQR_line_MHz": 0.299}, "N2": {"Vzz_1e21_V_per_m2": -1.2, "asymmetry": 0.26, "isotope": "14N", "quadrupole_coupling_size_MHz": 0.595, "highest_NQR_line_MHz": 0.485}, "N3": {"Vzz_1e21_V_per_m2": -1.08, "asymmetry": 0.83, "isotope": "14N", "quadrupole_coupling_size_MHz": 0.534, "highest_NQR_line_MHz": 0.511}, "N4": {"Vzz_1e21_V_per_m2": -0.57, "asymmetry": 0.78, "isotope": "14N", "quadrupole_coupling_size_MHz": 0.283, "highest_NQR_line_MHz": 0.267}}}, "ground_state": {"method": "r²SCAN", "program": "dft", "energy_above_hull_meV_per_atom": 45, "magnetic_order": "none"}, "notes_on_the_results": {"notes": ["Where the asymmetry is near 1, Vzz's sign and axis say little."]}, "run_times": {"this_property": ["r²SCAN single point with electric field gradients (20 atoms, 128 k-points, 800 eV cutoff): 5.8 min on 4 vCPUs (Intel Xeon)."]}}